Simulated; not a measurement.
{"formula": "Zn2CrTa2O8", "space_group": "P-1", "property": "orbital make-up of the electronic states", "method": {"name": "r²SCAN+U (U = 1 eV on Cr), with Löwdin's projections of the states", "program": "our DFT code", "known_error": "In our tests on eleven compounds of Cr to Ni, VASP's U, which acts on other orbitals than our DFT code's, gave the d states 1 to 9 points more of the valence edge, in one made the lowest empty state another band's, and moved the d states' centre up by up to 0.4 eV and the anion's p down by up to 0.6 in the five where those were compared, while another choice of orbitals often changes a share by 10 to 60% of itself."}, "notes": ["Our DFT code projects the states on free atoms' orbitals, made orthogonal by Löwdin's method, and our own script averages over energy, so counts and shares are approximate.", "A shell's centre is the mean energy of the middle 80% of its filled states, over all its element's atoms, and its marks are the means around their 10% and 90% points. Its count includes its share of the bonds, so a formally empty shell has one too.", "What a shell has below the lowest energy that is counted, as in the 2s bands of N, O and F, is left out, so its count can be short.", "In our tests against measurement (in arXiv:1505.05245 and arXiv:2007.11150), r²SCAN put the d states of Zn and Cd 1.6 to 3.2 eV too high.", "Energies are from the valence-band top, and states are counted down to −12 eV, or −17 for Zn 3d. A shell may have gaps between its marks, so its centre is a mean and needn't be a level. Weight in a distant band can pull a mark far out, and the centre too.", "The U lowers the filled states of the shell that it acts on and raises the empty ones, so these figures depend on its size.", "The shares of the highest filled and the lowest empty state are means over any states that are degenerate with them. Those within 0.3 eV can differ, since a flatter band nearby can outweigh that state.", "The rest of the states lies in shells that aren't named, such as most elements' outer s, or in no orbital, as between the atoms. Most metals' empty p shells aren't projected on, so their neighbours' counts and shares take in part of that weight.", "These states are calculated without spin–orbit coupling, which would split Ta 5d.", "The remaining notes are on the crystal's structure and ground state.", "In our tests on oxides, the gap in r²SCAN with a U missed measured ones by 0.5 eV on average, and was about as often too wide as too narrow.", "r²SCAN+U can choose the wrong magnetic order, or give one to a crystal that really has none."], "caution": "The crystal's structure or ground state is in some doubt; see the notes after the results.", "values": {"filled_shells": {"Zn 3d": {"electrons_per_atom": 9.9, "centre_eV": -7.08, "lower_mark_eV": -8.2, "upper_mark_eV": -4.9}, "Cr 3d": {"electrons_per_atom": 4.3, "centre_eV": -1.9, "lower_mark_eV": -6.0, "upper_mark_eV": -0.1}, "Ta 5d": {"electrons_per_atom": 2.4, "centre_eV": -6.48, "lower_mark_eV": -8.2, "upper_mark_eV": -3.9}, "O 2p": {"electrons_per_atom": 5.0, "centre_eV": -5.34, "lower_mark_eV": -8.0, "upper_mark_eV": -3.4}}, "shares_within_0.3_eV_of_the_valence_band_top_percent": {"Cr 3d": 73, "O 2p": 12, "Ta 5d": 8, "the rest": 7}, "shares_within_0.3_eV_of_the_conduction_band_bottom_percent": {"Ta 5d": 52, "Cr 3d": 29, "O 2p": 9, "the rest": 9}, "shares_of_the_highest_filled_state_percent": {"Cr 3d": 73, "O 2p": 12, "Ta 5d": 8, "the rest": 7}, "shares_of_the_lowest_empty_state_percent": {"Ta 5d": 51, "Cr 3d": 36, "O 2p": 6, "the rest": 7}}, "structure": {"cell": {"a": 5.205, "b": 5.946, "c": 9.985, "alpha": 104.79, "beta": 90.94, "gamma": 91.24}, "sites": [["Zn", "2i", 0.2379, 0.0677, 0.4398], ["Zn", "2i", 0.2652, 0.6269, 0.5581], ["Cr", "2i", 0.248, 0.8578, 0.0029], ["Ta", "2i", 0.2292, 0.4708, 0.234], ["Ta", "2i", 0.2666, 0.2133, 0.7645], ["O", "2i", 0.0671, 0.7085, 0.1455], ["O", "2i", 0.067, 0.4137, 0.6388], ["O", "2i", 0.0687, 0.2149, 0.1204], ["O", "2i", 0.1347, 0.9452, 0.6128], ["O", "2i", 0.3624, 0.3454, 0.3869], ["O", "2i", 0.414, 0.052, 0.882], ["O", "2i", 0.4365, 0.7923, 0.3644], ["O", "2i", 0.4427, 0.5153, 0.8539]], "relaxed_in": "r²SCAN+U (U = 1 eV on Cr)", "starting_structure": "a calculated one from the Materials Project"}, "ground_state": {"method": "r²SCAN+U", "program": "our DFT code", "energy_above_hull_meV_per_atom": 73, "magnetic_order": "antiferromagnetic"}, "notes_on_the_results": {"notes": ["The remaining notes are on the crystal's structure and ground state.", "The electrons with a U may settle in several states, and this is the lowest that a search found in this cell."]}, "run_times": {"this_property": ["Our DFT code, r²SCAN+U single point with density of states (26 atoms, 75 k-points, 660-point k-mesh for the density of states, spin-polarised): 6.1 min on 16 vCPUs (AMD EPYC)."]}}